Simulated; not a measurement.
{"formula": "Sr2Ga2F10·H2O", "space_group": "Cmce", "property": "spin–orbit splittings at the band edges", "method": {"name": "r²SCAN with spin–orbit coupling", "program": "dft", "known_error": "In our tests on 11 semiconductors with no atom heavier than tellurium, r²SCAN's split-off energies were typically 5% under the measured ones (in Carrier and Wei, arXiv:cond-mat/0403409), while its gaps are usually too narrow, and its spin splittings have had only one test against measurement (Sakano et al., arXiv:1205.3005)."}, "notes": ["The bands, and so the gap, were made self-consistent with spin–orbit coupling, with no atom moved.", "The crystal has an inversion, which with time reversal keeps every level twofold, so no band's spins are split.", "The remaining notes are on the crystal's structure and ground state.", "The gap of a halide in r²SCAN is typically 25 to 35% too narrow, by our tests."], "structure": {"cell": {"a": 7.782, "b": 19.568, "c": 10.713}, "sites": [["Sr", "8e", 0.25, 0.22, 0.25], ["Sr", "8f", 0, 0.1186, 0.5468], ["Ga", "8e", 0.25, 0.0341, 0.25], ["Ga", "8f", 0, 0.182, 0.9356], ["O", "8f", 0, 0.0843, 0.9545], ["H", "16g", 0.1031, 0.0608, 0.9229], ["F", "8f", 0, 0.0295, 0.2134], ["F", "8f", 0, 0.1797, 0.7546], ["F", "8f", 0, 0.1995, 0.1084], ["F", "8f", 0, 0.2198, 0.4003], ["F", "16g", 0.2024, 0.1038, 0.3643], ["F", "16g", 0.2131, 0.0332, 0.6277], ["F", "16g", 0.2385, 0.1876, 0.9229]], "relaxed_in": "r²SCAN", "starting_structure": "a measured one from the Crystallography Open Database"}, "values": {"r²SCAN_gap_without_the_coupling_eV": 6.74, "r²SCAN_gap_with_the_coupling_eV": 6.74, "valence_top_at": "Γ", "conduction_bottom_at": "Γ", "valence_spin_splitting_meV": 0, "valence_spin_splitting_coefficient_α_eV_Å": 0, "conduction_spin_splitting_meV": 0, "conduction_spin_splitting_coefficient_α_eV_Å": 0}, "ground_state": {"method": "r²SCAN", "program": "dft", "energy_above_hull_meV_per_atom": 0, "magnetic_order": "none"}, "notes_on_the_results": {"notes": ["Without the coupling, neither edge is a threefold level that lies clear of the other bands, so no split-off energy is given."]}, "run_times": {"this_property": ["r²SCAN+SOC single point with band energies (68 atoms, 3×3×3 k-mesh, with a search for the band edges over many further k-points): 84 s on 16 vCPUs (AMD EPYC)."]}}